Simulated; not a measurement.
{"formula": "SrMnPF", "space_group": "P4/nmm", "property": "phonon spectrum", "method": {"name": "harmonic phonons by finite displacements in r²SCAN", "program": "The DFT code for the forces and phonopy 4.13 for the interpolation, with our own scripts for the force constants and sums", "known_error": "In our tests of r²SCAN on magnetic insulators, mostly with a U, the highest optical frequency at Γ, without any longitudinal shift, was typically 1% from the measured one and at worst 35% (17 crystals), and the entropy, which lacks the spins' part, up to 22% too low (4)."}, "notes": ["The force constants are from frozen waves at 6 distinct wavevectors, on a superlattice that is at least 8 Å across.", "The LO–TO splitting is from Born charges and ε∞ found by perturbation theory with PBEsol+U, on the crystal as relaxed in PBEsol+U, with a U of 3.9 eV on Mn, so the longitudinal modes and the highest frequency are less sure than the rest.", "The optical frequencies at Γ are without the shift of the longitudinal modes.", "On a superlattice under 10 Å across the displacements may be off by 5% or more, since it has few of the long waves on which they rest.", "The sums over the modes are given whether or not the crystal survives to each temperature, and leave out anharmonicity, thermal expansion and the spins' part.", "An instability between the calculated wavevectors could be missed, as could a weak one to a uniform strain.", "The Debye temperature is that of a Debye spectrum with the same mean frequency, and can lie far from the usual one, which rests on the sound waves.", "The dispersion's lines are in the reciprocal axes of the conventional cell, and run from Γ up to the wave that doubles the primitive cell. A point with * is interpolated, which is least sure for the lowest branches, and can make a real mode imaginary. At ζ = 0 the longitudinal modes have their shift for that direction. On a superlattice under 10 Å across, a low mode with * can be off by half or more, as one was in our test of HfVGe.", "The remaining notes are on the crystal's structure and ground state.", "r²SCAN can choose the wrong magnetic order, or give one to a crystal that really has none."], "caution": "The crystal's structure or ground state is in some doubt; see the notes after the results.", "values": {"has_imaginary_modes": false, "highest_frequency_cm-1": 383, "optical_frequencies_at_gamma_cm-1": [81, 81, 110, 110, 120, 168, 168, 173, 176, 233, 238, 238, 274, 282, 283, 283, 288, 288, 310, 310, 340], "highest_longitudinal_frequency_at_gamma_cm-1": 378, "frequencies_at_zone_boundary_cm-1": {"Z": [51, 51, 54, 54, 82, 84, 115, 115, 168, 168, 173, 192, 233, 238, 238, 280, 284, 284, 287, 287, 310, 310, 333, 383], "X": [92, 92, 96, 96, 123, 123, 134, 134, 171, 171, 198, 198, 242, 242, 273, 273, 278, 278, 285, 285, 288, 288, 313, 313], "R": [92, 92, 96, 96, 119, 119, 133, 133, 171, 171, 198, 198, 247, 247, 269, 269, 273, 273, 284, 284, 302, 302, 305, 305], "M": [111, 111, 114, 114, 136, 136, 170, 170, 173, 173, 176, 176, 210, 210, 243, 243, 265, 265, 285, 285, 299, 299, 340, 340], "A": [116, 116, 118, 118, 130, 130, 170, 170, 174, 174, 175, 175, 210, 210, 242, 242, 268, 268, 283, 283, 300, 300, 340, 340]}, "dispersion_cm-1": {"(ζ, 0, 0)": {"ζ = 0": [0, 0, 0, 81, 89, 110, 110, 120, 168, 168, 173, 176, 233, 238, 253, 274, 282, 283, 283, 288, 310, 310, 340, 341], "ζ = 1/8*": [31, 34, 54, 86, 94, 109, 111, 129, 166, 171, 172, 175, 234, 241, 259, 262, 280, 283, 287, 287, 307, 310, 334, 338], "ζ = 1/4*": [58, 66, 95, 99, 106, 107, 108, 151, 159, 164, 179, 183, 239, 247, 249, 268, 278, 282, 286, 286, 301, 309, 321, 330], "ζ = 3/8*": [78, 89, 99, 100, 110, 116, 128, 149, 163, 168, 189, 194, 241, 243, 260, 275, 279, 280, 282, 284, 291, 301, 312, 320], "ζ = 1/2": [92, 92, 96, 96, 123, 123, 134, 134, 171, 171, 198, 198, 242, 242, 273, 273, 278, 278, 285, 285, 288, 288, 313, 313]}, "(ζ, ζ, 0)": {"ζ = 0": [0, 0, 0, 81, 89, 110, 110, 120, 168, 168, 173, 176, 233, 238, 253, 274, 282, 283, 283, 288, 310, 310, 340, 341], "ζ = 1/8*": [47, 48, 71, 86, 103, 106, 121, 130, 168, 169, 172, 173, 228, 247, 257, 265, 278, 281, 286, 291, 299, 316, 329, 336], "ζ = 1/4*": [81, 83, 105, 107, 112, 134, 141, 144, 167, 171, 171, 179, 222, 244, 253, 262, 268, 275, 283, 291, 297, 311, 326, 327], "ζ = 3/8*": [95, 104, 115, 121, 129, 136, 163, 166, 169, 171, 172, 179, 214, 229, 243, 249, 265, 266, 284, 287, 300, 302, 333, 336], "ζ = 1/2": [111, 111, 114, 114, 136, 136, 170, 170, 173, 173, 176, 176, 210, 210, 243, 243, 265, 265, 285, 285, 299, 299, 340, 340]}, "(0, 0, ζ)": {"ζ = 0": [0, 0, 0, 81, 81, 110, 110, 136, 168, 168, 173, 176, 233, 238, 238, 282, 283, 283, 288, 288, 310, 310, 335, 378], "ζ = 1/8*": [14, 14, 22, 79, 79, 111, 111, 130, 168, 168, 173, 180, 233, 238, 238, 281, 283, 283, 288, 288, 310, 310, 335, 379], "ζ = 1/4*": [28, 28, 43, 73, 73, 113, 113, 118, 168, 168, 173, 186, 233, 238, 238, 281, 284, 284, 287, 287, 310, 310, 334, 381], "ζ = 3/8*": [41, 41, 64, 64, 64, 101, 114, 114, 168, 168, 173, 191, 233, 238, 238, 280, 284, 284, 287, 287, 310, 310, 333, 382], "ζ = 1/2": [51, 51, 54, 54, 82, 84, 115, 115, 168, 168, 173, 192, 233, 238, 238, 280, 284, 284, 287, 287, 310, 310, 333, 383]}}, "density_of_states": {"bin_width_cm-1": 20, "percent_of_modes": [0, 0, 1, 3, 8, 9, 8, 4, 13, 5, 1, 4, 9, 10, 14, 7, 6, 0, 0, 0]}, "mean_frequency_cm-1": 206, "mean_frequency_by_element_cm-1": {"Sr": 131, "Mn": 184, "P": 249, "F": 260}, "debye_temperature_of_the_mean_frequency_K": 395, "widest_gap_cm-1": 11, "branch_groups": [{"branches": 12, "range_cm-1": [0, 199], "kinetic_energy_percent": {"Sr": 47, "Mn": 37, "P": 13}}, {"branches": 12, "range_cm-1": [210, 383], "kinetic_energy_percent": {"F": 47, "P": 37, "Mn": 13}}], "zero_point_energy_meV_per_atom": 38.3, "vibrational_free_energy_meV_per_atom": {"50 K": 38, "100 K": 35, "200 K": 21, "298 K": -4, "600 K": -123, "1000 K": -338}, "vibrational_entropy_J_per_K_mol_atoms": {"50 K": 2.1, "100 K": 8.1, "200 K": 20.0, "298 K": 28.7, "600 K": 45.2, "1000 K": 57.8}, "isochoric_heat_capacity_J_per_K_mol_atoms": {"50 K": 4.9, "100 K": 13.0, "200 K": 20.5, "298 K": 22.7, "600 K": 24.4, "1000 K": 24.7}, "isochoric_specific_heat_at_298_K_J_per_g_K": 0.473, "mean_on_site_force_constant_N_per_m": {"Sr": 102, "Mn": 126, "P": 122, "F": 79}, "rms_displacement_along_one_axis_at_298_K_Å": {"Sr": 0.089, "Mn": 0.084, "P": 0.085, "F": 0.098}, "rms_displacement_along_one_axis_at_0_K_Å": {"Sr": 0.041, "Mn": 0.044, "P": 0.05, "F": 0.061}, "rms_displacement_by_axis_at_298_K_Å": {"Sr": {"c": 0.089, "perpendicular to c": 0.088}, "Mn": {"c": 0.091, "perpendicular to c": 0.08}, "P": {"c": 0.086, "perpendicular to c": 0.085}, "F": {"c": 0.104, "perpendicular to c": 0.095}}}, "structure": {"origin_choice": 2, "cell": {"a": 4.038, "c": 8.968}, "sites": [["Sr", "2c", 0.25, 0.25, 0.3419], ["Mn", "2a", 0.75, 0.25, 0], ["P", "2c", 0.25, 0.25, 0.8455], ["F", "2b", 0.75, 0.25, 0.5]], "relaxed_in": "r²SCAN", "starting_structure": "a calculated one from the Materials Project"}, "ground_state": {"method": "r²SCAN", "program": "dft", "energy_above_hull_meV_per_atom": 0, "magnetic_order": "antiferromagnetic"}, "notes_on_the_results": {"notes": ["The zone's boundary is listed only where a wave doubles the cell. The softest mode there has 82% of its kinetic energy on Sr and 17% on F, and moves the atoms mostly perpendicular to c.", "The forces are those of its calculated antiferromagnetic order at 0 K.", "The remaining notes are on the crystal's structure and ground state.", "Without a U, the gap in r²SCAN of a compound with moments on an open d shell can be several times too narrow."]}, "run_times": {"this_property": ["r²SCAN single point (8 atoms, 512 k-points, spin-polarised): 32 s on 4 vCPUs (AMD EPYC).", "r²SCAN single point, 23 runs (spin-polarised): from 30 s (8 atoms, 512 k-points) to 78 s (16 atoms, 256 k-points) on 16 vCPUs (AMD EPYC), summing to 20 min.", "PBEsol+U single point, 2 runs (8 atoms, spin-polarised): 9 s (64 k-points) and 16 s (294 k-points) on 4 vCPUs (AMD EPYC).", "PBEsol+U relaxation (8 atoms, 64 k-points, spin-polarised, 7 steps): 14 s on 4 vCPUs (AMD EPYC).", "PBEsol+U single point with band energies, 2 runs (8 atoms, 294 k-points, spin-polarised): 14 s (bands at 6 k-points) and 24 s (bands at 64 k-points) on 4 vCPUs (AMD EPYC).", "PBEsol+U DFPT permittivity and Born charges with their ground state (8 atoms, 100 k-points, 864-point k-mesh for the field's response in a reduced basis, 1,568-point k-mesh for the sum of the electric susceptibility, spin-polarised): 2.9 min on 16 vCPUs (AMD EPYC).", "phonopy, phonon spectrum and thermal properties from given force constants (8 atoms): 2 s on 4 vCPUs (AMD EPYC).", "phonopy, phonon density of states from given force constants (8 atoms): 2 s on 4 vCPUs (AMD EPYC).", "phonopy, phonon dispersion from given force constants (8 atoms): 1 s on 4 vCPUs (AMD EPYC).", "Together these used 6.3 vCPU-hours."]}}